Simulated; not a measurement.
{"fragment": "RhF6", "formula": "RhF6", "covered_by": "CH3*, 12 in the cell, or 7.6 a nm²", "face": "MnP-type RhSi(011)", "about": "Part of a network of reactions for the thermal atomic layer deposition of RhSi on itself. The slab was cut from the crystal at rev-vdW-DF2's lattice (a = 5.570, b = 3.107, c = 6.393 Å), and is 7.0 Å thick, with its lowest 50% of atoms held and Si outermost. In rev-vdW-DF2 it had the lowest surface energy of 38 endings of 9 low-index faces that aren't polar, each in its smallest cell, at chemical potentials midway between those of the film's equilibria with its two neighbouring solids. In rev-vdW-DF2's tests of this slab with Cl, CO and an adatom, a finer k-mesh than the energies' moved an energy of adsorption by up to 0.02 eV (1.2%), and more held layers by 0.05 eV (3.8%), where the percentages are of those energies' mean size. The film is taken to be this form of the crystal, though it may grow in another, or be amorphous.", "method": "Plane-wave PAW DFT in our DFT code. rev-vdW-DF2 made the structures and vibrations, from starts that learned potentials proposed, and r²SCAN+rVV10, optB88-vdW and RPBE are single points on those structures. optB88-vdW is close kin to rev-vdW-DF2, so their agreement shows little. RPBE has no dispersion, so it binds large fragments too weakly, to the slab and to each other. A star marks what is adsorbed. Energies are electronic, with no zero-point energy unless they say so. PET-MAD ran with D3 dispersion. The slab is Rh48Si48, with its lowest 48 atoms held, in a cell of 1.58 nm² by 25 Å, with a dipole correction. Its k-mesh is 2×2 shifted for structures and 2×2 shifted for energies, which are extrapolated from a Gaussian smearing of 0.2 eV. Each energy had a search for lower electronic states. rev-vdW-DF2's also tested for a magnet, and the other methods have spin only where it found one. In a bond or a structure the slab's atoms are marked (s) and the layer's (l), and z is from the slab's highest atom under the layer alone. Atoms count as bonded within 1.22 times the sum of their covalent radii plus 0.1 Å, and hollows of different stacking aren't told apart. Wavenumbers are with the slab held still, so by the reduced mass the stretch of a bond to one of its atoms is too low, by up to about half where that atom is much the lighter. The layer is held still too, so the stretch of a heavy atom's bond to one of its light atoms can be several times too low. The layer's copies are spectators, and whatever the equation names is added to them. Every structure has that same count, which stay whole on the slab but are arranged anew, and its energy is taken against the layer alone, as its own search arranged it, which needn't be the lowest way. What is added can squeeze the spectators into the rest of a small cell, which can cost more than on a wide face at this coverage. Only a metal atom that is added, bare or in a complex, may bond to spectators, and not if one of its ligands is their like. Any other bond to one counts as another species, and so as another step. Whether such a layer would form, or last at a process's temperature, isn't tested here.", "the_layer_alone_in_rev-vdW-DF2": {"copies_by_their_bonds": {"C to 1 Si": 8, "C to 1 Rh": 4}}, "known_errors": ["Against 9 binding energies of H, O and small molecules on Ru, Rh and Ir, derived from measurements, the mean absolute error was 0.33 eV (29% of the mean size) in rev-vdW-DF2, 0.49 (43%) in r²SCAN+rVV10, 0.33 (29%) in optB88-vdW and 0.29 (25%) in RPBE. In rev-vdW-DF2, all of them were too strong. RPBE's error is mostly that of NH₃ and two alkanes, which it binds too weakly or not at all. In rev-vdW-DF2, 7 differences between them of over 0.2 eV (0.61 on average) were 25% off, and 100% had the right sign. So rev-vdW-DF2 missed our pass mark (0.2 eV and 25%, with differences under 50% off and 85% right in sign). Trends between faces are barely tested. No measured case had a halogen, a precursor or a large ligand, or was on Mo or a compound.", "In all 26 whole reactions that were checked against tabulated enthalpies (of metal halides, carbonyls and RuO₄), all four methods put the way from the gaseous precursor to the film too far uphill, by a mean 1.6 to 1.9 eV a molecule (47% to 57% of the mean size). Their spread doesn't show this error, and how it's shared among the steps is unknown.", "That check is of clean faces. Among spectators only two values were checked, water's binding among O on Ru and CO's barrier to burning among O on Rh (with 0.44 of a layer, against the measured 0.5), and the mean absolute error was 0.18 eV (20% of the mean size) in rev-vdW-DF2, 0.33 (37%) in r²SCAN+rVV10, 0.18 (21%) in optB88-vdW and 0.27 (30%) in RPBE. These are too few for a pass.", "A lower arrangement may exist. A fragment that is no step's reactant has seldom had such a start.", "Of 161 random states and tops on covered faces, a search twice as long from another seed found one lower by over 0.1 eV for 29 (18%), by 1.12 eV at most, and only a higher one for 25. It found one for 1 of the 2 that had none.", "In 14 random cases with no spin in the narrower cells, VASP's r²SCAN+rVV10 gave the saddles' heights over their two ends within 0.008 eV of this program's on average (1.0% of their mean size), and 0.04 eV at worst."], "search": "The learned potential PET-MAD relaxed 56 starts, and then 32 changes to the lowest. The starts brought the free molecule down onto the layer or into a hole in it, or took its poses from the clean face, so a lower form may lie behind a barrier. Some were set aside, as it broke up (2 starts). Another learned potential relaxed the lowest again. DFT relaxed 5 of the proposed structures.", "reaction": "RhF6(g) → RhF6*", "its_energy_eV": {"covered": {"rev-vdW-DF2": -4.78, "r²SCAN+rVV10": -5.4, "optB88-vdW": -4.98, "RPBE": -2.73, "range": "2.67 eV, 60% of their mean size (0.62 eV without RPBE)", "signs": "agree"}, "clean": {"rev-vdW-DF2": -6.28, "r²SCAN+rVV10": -6.87, "optB88-vdW": -6.59, "RPBE": -5.44}}, "rise_from_the_clean_face_eV": {"rev-vdW-DF2": 1.5, "r²SCAN+rVV10": 1.47, "optB88-vdW": 1.61, "RPBE": 2.71, "range": "1.24 eV, 68% of their mean size (0.14 eV without RPBE)", "signs": "agree"}, "in_rev-vdW-DF2": {"bonded": "F to 1 Si (×2); F to 1 Rh", "bonded_on_the_clean_face": "F to 1 Si (×2); F to 1 Rh", "bonds_to_the_slab_Å": {"F2–Si(s)": [1.69], "F3–Rh(s)": [2.3], "F5–Si(s)": [1.68]}, "own_bonds_Å": {"Rh1–F2": 2.19, "Rh1–F3": 2.02, "Rh1–F4": 1.89, "Rh1–F5": 2.28, "Rh1–F6": 1.89, "Rh1–F7": 1.9}, "bader_charge_e": -2.33, "bader_charges_e": {"Rh1": 1.61, "F2": -0.82, "F3": -0.65, "F4": -0.53, "F5": -0.83, "F6": -0.54, "F7": -0.56}, "work_function_eV": {"the_layer_alone": 4.35, "with_it": 5.84}, "moment_of_the_cell_μB": 0.21, "to_the_nearest_spectators_Å": ["F3–H(l) 2.03", "F2–H(l) 2.14", "F3–H(l) 2.66"], "structure_Å": "Rh1 0.00 0.00 2.56; F2 0.32 1.89 1.49; F3 1.14 -0.86 1.13; F4 1.62 0.49 3.40; F5 -1.92 -0.68 1.53; F6 -0.17 -1.65 3.46; F7 -1.15 0.92 3.76; Si(s) 0.41 1.99 -0.19; Rh(s) 0.24 -0.34 -0.92; Si(s) -2.00 -0.66 -0.16; H(l) 0.10 -2.60 1.20; H(l) 2.29 2.68 1.73; H(l) 3.64 -0.80 2.03"}, "doubts": ["Some of these results are doubtful; see the notes after them."], "notes_on_the_results": {"doubts": ["On PET-MAD 75 of 112 starts of RhF6* on the clean face broke up, so it may split as it lands. Its state is only the lowest that stayed whole."]}, "run_times": ["a search for a fragment's layers with the learned potential PET-MAD (176 atoms): 6,219 s on 16 vCPUs (AMD EPYC).", "anneals by molecular dynamics, and relaxations with a learned potential, and not DFT (144 atoms): 70 s on one shared H100.", "relaxations with a learned potential, and not DFT, 2 runs (144 to 151 atoms): 1 s each on one shared H100.", "rev-vdW-DF2 relaxation of a slab in our DFT code, 10 runs (144 to 151 atoms): 134 to 3,102 s each on 16 vCPUs (AMD EPYC, Intel Xeon).", "rev-vdW-DF2 single point on a slab in our DFT code, with a search for lower electronic states, 4 runs (144 to 151 atoms): 41 to 1,095 s each on 16 vCPUs (AMD EPYC, Intel Xeon).", "a search for a fragment's poses with the learned potential PET-MAD (103 atoms): 1,405 s on 16 vCPUs (AMD EPYC).", "a search for a fragment's poses among spectators with the learned potential PET-MAD (151 atoms): 617 s on 16 vCPUs (Intel Xeon).", "r²SCAN+rVV10 single point on a slab in our DFT code, with a search for lower electronic states, 2 runs (144 to 151 atoms): 160 to 1,684 s each on 16 vCPUs (AMD EPYC, Intel Xeon).", "optB88-vdW single point on a slab in our DFT code, with a search for lower electronic states, 2 runs (144 to 151 atoms): 93 to 1,240 s each on 16 vCPUs (Intel Xeon).", "RPBE single point on a slab in our DFT code, with a search for lower electronic states, 2 runs (144 to 151 atoms): 32 to 579 s each on 16 vCPUs (AMD EPYC, Intel Xeon).", "rev-vdW-DF2 force constants of an adsorbate by finite differences in our DFT code, 2 runs (151 atoms): 1,008 to 1,086 s each on 16 vCPUs (AMD EPYC)."]}